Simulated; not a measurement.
{"formula": "Gd2BiI2", "space_group": "P-3m1", "property": "magnetic ground state among collinear orders", "method": {"name": "r²SCAN+rVV10", "program": "dft", "known_error": "On compounds whose moments are Gd's in our tests, it told rightly whether a magnet has a net moment or is an antiferromagnet in 74 of 88, and gave a net moment to 14 of the 68 antiferromagnets. Its competing phases and elements may have used any of our builds. Put on one zero, their energies agreed within 0.13 meV per atom in nine of ten, but about one magnetic run in fifty ended in another state."}, "notes": ["The moments are spins alone, and a site's is that within a sphere whose radius is about 0.4 of its atom's shortest bond.", "The values with spin–orbit coupling rest on a further run, with no atom moved and the spins started along c. All the others leave it out.", "Without a U, r²SCAN+rVV10 can turn an insulating oxide or halide with moments into a metal."], "caution": "Some of these results are doubtful; see the notes after them.", "values": {"magnetic_order": "antiferromagnetic", "kind_of_order_is_decided_in_this_method": true, "net_moment_μB_per_formula_unit": 0.0, "site_moments_μB": {"Gd": [7.13, -7.13]}, "with_spin_orbit": {"sizes_of_spin_moments_μB": {"Gd": 7.1}}, "without_it_on_the_same_k_points": {"sizes_of_spin_moments_μB": {"Gd": 7.13}}, "list_of_orders": [{"order": "the ground state's order (spins opposed in all of the Gd–Gd pairs at 4.34 Å and all at 7.69 Å)", "energy_meV_per_magnetic_atom": -22}, {"order": "spins opposed in all of the Gd–Gd pairs at 4.34 Å and none at 7.69 Å", "energy_meV_per_magnetic_atom": -18.9}, {"order": "spins opposed in 1/3 of the Gd–Gd pairs at 4.34 Å and 2/3 at 7.69 Å", "energy_meV_per_magnetic_atom": -15.5}, {"order": "spins opposed in 1/3 of the Gd–Gd pairs at 4.34 Å and 1/3 at 7.69 Å", "energy_meV_per_magnetic_atom": -15.4}, {"order": "parallel spins", "energy_meV_per_magnetic_atom": 0}]}, "structure": {"cell": {"a": 4.39, "c": 10.786}, "sites": [["Gd", "2d", "1/3", "2/3", 0.1643], ["Bi", "1a", 0, 0, 0], ["I", "2d", "1/3", "2/3", 0.6577]], "relaxed_in": "r²SCAN+rVV10", "starting_structure": "a calculated one from the Alexandria database"}, "ground_state": {"method": "r²SCAN+rVV10", "program": "dft", "energy_above_hull_meV_per_atom": 15}, "notes_on_the_results": {"notes": ["By their coarse meshes of k-points, the list's energies can be several meV off.", "Spins are opposed in all of the Gd–Gd pairs at 4.36 Å and in none at 4.39 Å. The spins form alternating (001) layers, 3.5 to 7.2 Å apart.", "This is the lowest state found from eight collinear starts. The list's distances and energies, per Gd, are from rougher runs with fewer k-points, on the structure relaxed from parallel spins. With the two compared states relaxed and with the full k-points, this state lies 17.4 meV per Gd below parallel spins. The list leaves out further states, from −11.0 up.", "r²SCAN+rVV10 can choose the wrong magnetic order in a metal."]}}